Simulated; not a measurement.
{"step": "Al(CH3CH(CH2)CH3)F2* → Al(CH3CH(CH2)CH3)F* + F*", "abbreviations": {"CH3CH(CH2)CH3": "isobutyl, C4H9"}, "face": "CoAl(110)", "about": "Part of a network of reactions for the thermal atomic layer deposition of CoAl on itself. The slab was cut from the crystal at rev-vdW-DF2's lattice (a = 2.839 Å), and is 6.2 Å thick, with its lowest 50% of atoms held and Al and Co outermost. It's the face that NiAl and RhAl have lowest in rev-vdW-DF2, and its surface energy is 5% above that of CoAl's own lowest, (210), at the middle of the film's range of chemical potentials. In rev-vdW-DF2's tests of this slab with Cl, CO and an adatom, a finer k-mesh than the energies' moved an energy of adsorption by up to 0.02 eV (0.8%), a wider cell (where the site was the same) by 0.006 eV (0.3%), and more held layers by 0.04 eV (1.9%), where the percentages are of those energies' mean size. The clean slab has no moment in rev-vdW-DF2, but r²SCAN+rVV10 has a magnetic state that is 41 meV an atom lower, which isn't used.", "method": "Plane-wave PAW DFT in our DFT code. rev-vdW-DF2 made the structures and vibrations, from starts that learned potentials proposed, and r²SCAN+rVV10, optB88-vdW and RPBE are single points on those structures. optB88-vdW is close kin to rev-vdW-DF2, so their agreement shows little, and RPBE has no dispersion, so it binds large fragments too weakly. A star marks what is adsorbed. Each fragment is alone in its cell on a clean face, where a film that grows is crowded and rough. Energies are electronic, with no zero-point energy unless they say so. The slab is Al32Co32, with its lowest 32 atoms held, in a cell of 0.91 nm² by 25 Å, with a dipole correction. Its k-mesh is 2×2 shifted for structures and 3×3 shifted for energies, which are extrapolated from a Gaussian smearing of 0.2 eV. Each energy had a search for lower electronic states. rev-vdW-DF2's also tested for a magnet, and the other methods have spin only where it found one. Wavenumbers are with the slab held still, so by the reduced mass the stretch of a bond to one of its atoms is too low, by up to about half where that atom is much the lighter. Reactants and products are each at their lowest found, and apart, from runs that aren't among those timed here. Free molecules and solids were relaxed in rev-vdW-DF2 too, in cells and meshes of their own, and each method has one cutoff for them and the slab. Atoms count as bonded within 1.22 times the sum of their covalent radii plus 0.1 Å, and hollows of different stacking aren't told apart.", "search": "The learned potential PET-MAD began 18 scans and 40 guesses with the bonds half made, and refined the lowest, which it also tried at 24 other places. Another learned potential climbed from 32 copies of the lowest tops. DFT tried 4 of the lowest paths, and a lower one may exist. Moves between sites and conformers are taken to be faster than the step. One calculator jumped between all these structures, which is the likely cause of any warning on its trajectory's energy.", "known_errors": ["Against 15 barriers of small molecules on Ru, Rh, Ir and NiAl, derived from measurements (three are those of functionals that match molecular beams, one of them RPBE), the mean absolute error was 0.41 eV (46% of the mean size) in rev-vdW-DF2, 0.50 (55%) in r²SCAN+rVV10, 0.35 (39%) in optB88-vdW and 0.16 (18%) in RPBE. On average rev-vdW-DF2 put the 7 from the gas 0.56 eV (77%) too low, the 5 splittings on the surface 0.29 eV (31%) too low and the 3 recombinations 0.28 eV (22%) too high. In rev-vdW-DF2, 29 differences between them of over 0.2 eV (0.87 on average) were 58% off, and 86% had the right sign. So rev-vdW-DF2 missed our pass mark (0.2 eV and 25%, with differences under 50% off and 85% right in sign). RPBE met it. Trends between faces are barely tested. No measured case had a halogen, a precursor or a large ligand, or was on Mo or a silicide.", "In all 26 whole reactions that were checked against tabulated enthalpies (of metal halides, carbonyls and RuO₄), all four methods put the way from the gaseous precursor to the film too far uphill, by a mean 1.6 to 1.9 eV a molecule (47% to 57% of the mean size). Their spread doesn't show this error, and how it's shared among the steps is unknown.", "A random 162 steps were searched again on PET-MAD alone, about three times as hard and from another seed. In rev-vdW-DF2 its top was over 0.1 eV lower (about 14% of a typical barrier) in 24, and that much higher in 11. Only 10 of the lower ones were converged saddles that lead to the products, and those were at most 0.5 eV lower.", "As a test of the program alone, VASP made r²SCAN+rVV10 single points on the same structures for 1099 steps of smaller fragments without spin. Its barriers differed from our DFT code's by a mean 0.004 eV (0.6% of their mean size), and by at most 0.03."], "outcome": "The top is a saddle that was converged on DFT's forces, with a negative curvature along its mode. DFT relaxations from its two sides gave the structures before and after it. Those could stop at 0.05 eV/Å, so either may be a shelf and no true minimum.", "top_above_the_reactants_eV": {"rev-vdW-DF2": 0.69, "r²SCAN+rVV10": 0.53, "optB88-vdW": 0.7, "RPBE": 0.57, "range": "0.17 eV, 27% of their mean size (0.17 eV without RPBE)"}, "top_above_the_free_molecule_eV": {"rev-vdW-DF2": -1.22, "r²SCAN+rVV10": -1.53, "optB88-vdW": -1.31, "RPBE": -0.16, "range": "1.37 eV, 130% of their mean size (0.31 eV without RPBE)", "signs": "agree"}, "reaction_energy_eV": {"rev-vdW-DF2": 0.64, "r²SCAN+rVV10": 0.56, "optB88-vdW": 0.68, "RPBE": 0.5, "range": "0.18 eV, 30% of their mean size (0.12 eV without RPBE)", "signs": "agree"}, "rates": {"about": "By transition-state theory, at kT/h over the highest in free energy of the top and the two sides, with no tunnelling, diffusion or count of equivalent paths. Where two fragments meet, a constant is per site, and is to be multiplied by both coverages. The adsorbate's atoms vibrate harmonically on a rigid slab, with imaginary modes and those under 50 cm⁻¹ raised to that, which understates the entropy of what is loosely bound.", "°C": [200, 300, 400], "forward": {"rev-vdW-DF2_zero_point_change_to_the_top_eV": 0.01, "rev-vdW-DF2_prefactor_over_the_top_at_300_°C_per_s": "1.7e+13", "log10_rate_constant_per_s": {"rev-vdW-DF2": [5.7, 7.1, 8.0], "r²SCAN+rVV10": [7.4, 8.4, 9.2], "optB88-vdW": [5.6, 6.9, 7.9], "RPBE": [7.0, 8.1, 8.9], "range": [1.8, 1.5, 1.3], "range_without_RPBE": [1.8, 1.5, 1.3]}}, "backward": {"rev-vdW-DF2_zero_point_change_to_the_top_eV": 0.0, "rev-vdW-DF2_prefactor_over_the_top_at_300_°C_per_s": "1.6e+12", "log10_rate_constant_per_s": {"rev-vdW-DF2": [11.6, 11.7, 11.8], "r²SCAN+rVV10": [12.4, 12.4, 12.4], "optB88-vdW": [11.9, 12.0, 12.0], "RPBE": [11.4, 11.5, 11.6], "range": [1.0, 0.9, 0.8], "range_without_RPBE": [0.8, 0.7, 0.6]}}, "from_the_gas": {"about": "Of an ideal gas that is trapped at every collision, and then either leaves or takes this step, on 15 sites a nm².", "collisions_per_site_and_s_at_10_Pa": [7300.0, 6600.0, 6100.0], "log10_chance_per_collision": {"rev-vdW-DF2": [0.0, 0.0, 0.0], "r²SCAN+rVV10": [0.0, 0.0, 0.0], "optB88-vdW": [0.0, 0.0, 0.0], "RPBE": [-3.9, -4.0, -4.1], "range": [3.9, 4.0, 4.1], "range_without_RPBE": [0.0, 0.0, 0.0]}}}, "in_rev-vdW-DF2": {"apart": {"Al(CH3CH(CH2)CH3)F2*": "Al to 2 Al and 1 Co; F to 1 Al (×2)", "Al(CH3CH(CH2)CH3)F*": "Al to 2 Al and 2 Co; F to 1 Al", "F*": "F to 1 Al and 1 Co"}, "along_the_path": {"before": {"eV_against_the_top_on_the_structures_mesh": -0.57, "parting_Al1–F16_Å": 1.84, "bonded": "Al to 2 Al and 1 Co; F to 1 Al (×2)"}, "top": {"eV_against_the_top_on_the_structures_mesh": 0.0, "parting_Al1–F16_Å": 2.69, "bonded": "Al to 2 Al and 1 Co; F to 1 Al (×2)"}, "after": {"eV_against_the_top_on_the_structures_mesh": -0.08, "parting_Al1–F16_Å": 3.88, "bonded": "Al to 2 Al and 2 Co; F to 1 Al; F to 1 Al and 1 Co"}}, "at_the_top": {"bonds_to_the_slab_Å": {"Al1–Co(s)": [2.29], "Al1–Al(s)": [2.79, 3.0], "F15–Al(s)": [1.94], "F16–Al(s)": [1.79]}, "own_bonds_Å": {"Al1–C2": 1.97, "C2–C5": 1.54, "C5–C7": 1.53, "C5–C11": 1.53, "Al1–F15": 1.82}, "bader_charge_e": -0.49, "bader_charges_e": {"Al1": 2.03, "C2": -0.68, "C5": 0.09, "C7": 0.01, "C11": 0.02, "F15": -0.95, "F16": -0.88}, "work_function_eV": {"clean": 5.0, "with_it": 4.69}, "d_band_centre_of_the_bonded_atoms_when_clean_eV": -0.72, "largest_move_of_a_slab_atom_Å": 0.1, "wavenumbers_cm-1": "104i 26 52 58 80 91 100 142 185 210 215 238 268 299 340 363 439 476 513 611 635 793 892 939 953 998 1004 1155 1166 1181 1293 1316 1345 1361 1386 1423 1432 1437 1449 2869 2885 2899 2909 2936 2964 2973 2997 3001", "structure_Å": "Al1 0.00 0.00 2.02; C2 -0.49 -0.11 3.92; H3 -0.25 0.88 4.36; H4 0.27 -0.81 4.34; C5 -1.90 -0.56 4.33; H6 -1.93 -0.61 5.44; C7 -2.22 -1.95 3.80; H8 -1.47 -2.69 4.12; H9 -3.21 -2.30 4.13; H10 -2.23 -1.96 2.69; C11 -2.96 0.46 3.90; H12 -2.75 1.46 4.30; H13 -2.99 0.55 2.80; H14 -3.96 0.16 4.23; F15 1.81 0.19 1.99; F16 1.15 -2.38 1.54; Al(s) 1.99 0.07 0.06; Al(s) 0.21 -2.24 0.02; Co(s) -0.53 0.06 -0.21"}}, "notes": ["No barrier was sought between the gas and its adsorbed state."], "run_times": ["a search for a fragment's poses with the learned potential PET-MAD (80 atoms): 697 s on 16 vCPUs (AMD EPYC).", "a search for a step's saddles with the learned potential PET-MAD (80 atoms): 740 s on 16 vCPUs (AMD EPYC).", "rev-vdW-DF2 search for a saddle and its ends in our DFT code, with the learned potential PET-MAD choosing the steps, 2 runs (80 atoms): 481 to 696 s each on 16 vCPUs (AMD EPYC, Intel Xeon).", "rev-vdW-DF2 relaxation of a slab in our DFT code (64 atoms): 17 s on 16 vCPUs (AMD EPYC).", "rev-vdW-DF2 single point on a slab in our DFT code, with a search for lower electronic states, 3 runs (64 to 80 atoms): 11 to 414 s each on 16 vCPUs (AMD EPYC).", "r²SCAN+rVV10 single point on a slab in our DFT code, with a search for lower electronic states, 2 runs (64 to 80 atoms): 66 to 579 s each on 16 vCPUs (AMD EPYC, Intel Xeon).", "optB88-vdW single point on a slab in our DFT code, with a search for lower electronic states, 2 runs (64 to 80 atoms): 23 to 60 s each on 16 vCPUs (AMD EPYC, Intel Xeon).", "RPBE single point on a slab in our DFT code, with a search for lower electronic states, 2 runs (64 to 80 atoms): 18 to 97 s each on 16 vCPUs (AMD EPYC, Intel Xeon).", "searches for saddles and their ends with a learned potential, and not DFT (80 atoms): 12 s on one shared H100.", "rev-vdW-DF2 force constants of an adsorbate by finite differences in our DFT code, 3 runs (80 atoms): 531 to 796 s each on 16 vCPUs (AMD EPYC, Intel Xeon)."]}